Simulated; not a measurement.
{"formula": "Tm2Cu2In", "space_group": "P4/mbm", "property": "electron–phonon coupling and superconductivity", "method": {"name": "Harmonic phonons and their coupling to the electrons by linear response in r²SCAN, without spin–orbit coupling, and then the isotropic Eliashberg equations, with an assumed μ* of 0.13, the conventional value (arXiv:cond-mat/9604124), which we take at the phonons' root mean square energy", "program": "our DFT code", "known_error": "In our tests on 39 superconductors it gave 0.3 to 5.5 times the measured transition temperature, and typically 1.3 times, on 20 its λ was typically 1.5 times the value inferred from experiment, and a few metals that hardly superconduct, or don't, got transitions of up to 12 K, but no crystal in those tests has 4f moments."}, "notes": ["The mesh of phonons stands for a supercell 13 Å wide. The electrons' smearing of 0.4 eV, with which the phonons were calculated, can hide a weak charge-density wave. For the sums over the Fermi surface, the phonons and their coupling were interpolated onto a much denser mesh.", "Our own script gets the gap at 0 K, which is Δ and not 2Δ, from the isotropic transition by Mitrović's fit, the coherence length from that gap, and the penetration depth from λ and the plasma energy, as means over directions for a crystal without defects.", "The remaining notes are on the crystal's structure and ground state.", "Tm is calculated as trivalent, with its 4f electrons held in the core, so their moment and levels are left out. Its PAW file is pslibrary's, regenerated with an added f projector that was set by agreement with VASP."], "caution": "Some of these results are doubtful; see the notes after them.", "values": {"electron_phonon_coupling_lambda": 0.56, "lambda_by_the_element_that_moves": {"Tm": 0.28, "Cu": 0.16, "In": 0.12}, "three_lowest_branches_share_of_lambda_percent": 23, "most_strongly_coupled_share_of_the_zone_that_gives_half_of_lambda_percent": 44, "superconducting_temperature_without_4f_moments_K": 1.3, "superconducting_temperature_at_other_mu_star_without_4f_moments_K": {"0.10": 2.0, "0.16": 0.76}, "superconducting_temperature_anisotropic_without_4f_moments_K": 1.5, "superconducting_temperature_by_mcmillans_formula_without_4f_moments_K": 1.5, "superconducting_temperature_by_allen_and_dynes_formula_without_4f_moments_K": 1.5, "superconducting_gap_without_4f_moments_meV": 0.2, "gap_spread_without_4f_moments_percent": 48, "london_penetration_depth_without_4f_moments_nm": 59, "coherence_length_without_4f_moments_nm": 270, "sommerfeld_coefficient_with_phonon_enhancement_mJ_per_K2_per_mol_of_formula_units": 15, "states_of_both_spins_at_fermi_level_per_eV_per_atom": 0.82, "plasma_energy_eV": 4.1, "root_mean_square_fermi_speed_1e6_m_per_s": 0.4, "coupling_weighted_logarithmic_mean_phonon_energy_meV": 10, "coupling_weighted_root_mean_square_phonon_energy_meV": 12, "lambda_times_mean_square_phonon_energy_meV2": 84, "phonon_energy_below_which_half_of_lambda_lies_meV": 10, "highest_phonon_energy_meV": 24}, "structure": {"cell": {"a": 7.397, "c": 3.656}, "sites": [["Tm", "4g", 0.1709, 0.6709, 0], ["Cu", "4h", 0.3791, 0.8791, 0.5], ["In", "2b", 0, 0, 0.5]], "relaxed_in": "r²SCAN", "starting_structure": "a calculated one from the Materials Project"}, "ground_state": {"method": "r²SCAN", "program": "our DFT code", "energy_above_hull_meV_per_atom": 0, "magnetic_order_without_4f_moments": "none"}, "notes_on_the_results": {"notes": ["The density of states is averaged over much less than 0.1 eV, and a mean over that range differs from it.", "The anisotropic transition temperature is from equations that let the gap vary over the Fermi surface, and follow the density of states away from the Fermi level. At a quarter of that temperature, the middle 90% of the states at the Fermi level have gaps of 0.17 to 0.28 meV, a spread of 48% of their mean.", "With an eighth of the points on the mesh for the Fermi surface, λ comes out within 1%, and the transition within 0.1 K. The full mesh's density of states is within 3% of the converged one. The phonons' own mesh wasn't refined. At q = (0.5, 0, 0) and q = (0.5, 0, 0.5) in the reciprocal axes of the cell that is given, where a distortion would double the primitive cell, the phonons are merely interpolated, so an instability there could be missed.", "The Fermi level lies on a narrow peak, where the density of states is 30% above its mean over about 0.2 eV either way. The smeared phonons don't feel that peak, and scattering would wash it out, so λ may be too high. The 4f moments of Tm, which would break the pairs and could remove any transition, are left out."]}, "run_times": {"this_property": ["Our DFT code, r²SCAN single point, 2 runs (10 atoms): 8 s (63 k-points) and 24 s (448 k-points) on 4 vCPUs (AMD EPYC).", "Our DFT code, r²SCAN relaxation (10 atoms, 180 k-points, 4 steps): 31 s on 4 vCPUs (AMD EPYC).", "Our DFT code, r²SCAN DFPT electron–phonon coupling with its ground state, Boltzmann resistivity and Eliashberg equations (10 atoms, 216 k-points, 8-point q-mesh, 4,096-point fine k- and q-mesh): 49 min on 60 vCPUs (Intel Xeon).", "Together these used 49 vCPU-hours."]}}